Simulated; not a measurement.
{"formula": "SrSn5Te6", "space_group": "C2/m", "property": "refractive index and optical absorption", "method": {"name": "r²SCAN+rVV10 by independent particles, moved to HSE06's gap, without excitons, local fields, phonons or spin–orbit coupling", "program": "dft", "known_error": "In our tests on 54 crystals with direct gaps over 1.2 eV, it missed the refractive index measured below the gap by 3% on average, while Abbe numbers were about a quarter too high, and absorption near the edge was often only half the measured."}, "notes": ["Coordinates of k are in the reciprocal axes of the conventional cell.", "The remaining notes are on the crystal's structure and ground state.", "Without spin–orbit coupling, a narrow gap in r²SCAN+rVV10 of a compound of Sb, Te, Hg or Tl can be too wide as well as too narrow.", "With spin–orbit coupling a gap in r²SCAN+rVV10 is usually too narrow, so it needn't be nearer the real one than the gap without."], "caution": "Some of these results are doubtful; see the notes after them.", "values": {"refractive_index_at_long_wavelengths": 5.19, "electronic_permittivity": 27.0, "refractive_index_at_589_nm": 4.86, "refractive_index_at_589_nm_by_polarisation": {"at 35° from c": 3.84, "at 55° from a": 5.21, "along b": 5.45}, "birefringence_at_long_wavelengths": 0.099, "birefringence_at_589_nm": 1.614, "abbe_number": null, "onset_of_direct_absorption_at_1_per_μm_eV": 0.92, "onset_above_band_gap_eV": 0.25, "onset_of_direct_absorption_at_10_per_μm_eV": 1.1, "direct_absorption_at_589_nm_per_μm": 97, "efficiency_of_an_ideal_solar_cell_0.5_μm_thick_by_direct_absorption_percent": 19.1}, "structure": {"cell": {"a": 7.846, "b": 13.583, "c": 7.837, "beta": 109.47}, "sites": [["Sr", "2a", 0, 0, 0], ["Sn", "2d", 0, 0.5, 0.5], ["Sn", "4g", 0, 0.3327, 0], ["Sn", "4h", 0, 0.1638, 0.5], ["Te", "4i", 0.2581, 0, 0.7485], ["Te", "8j", 0.2443, 0.3292, 0.745]], "relaxed_in": "r²SCAN+rVV10", "starting_structure": "a calculated one from the Alexandria database"}, "ground_state": {"method": "r²SCAN+rVV10", "program": "dft", "energy_above_hull_meV_per_atom": 29, "magnetic_order": "none"}, "notes_on_the_results": {"notes": ["Every transition is moved up by 0.16 eV, which makes the least direct gap 0.67 eV, as in HSE06. That is also its band gap.", "The transition across r²SCAN+rVV10's least direct gap, at the zone-boundary point k = (0, 1, 0), is allowed: its Kane energy 2|p|²/m is 1.11 eV, as a mean over polarisations.", "The polarisations' onsets lie close together: their spread, from where one reaches 1 per μm to where all do, is 0.03 eV.", "Up to 8 eV, the mean ε₂, smoothed by 0.1 eV, has peaks of 44 at 1.9 eV and 5.8 at 5.8 eV.", "Light of 589 nm lies above the direct gap, so the index there is the real part of a complex one, which we haven't tested and which can change fast with the wavelength. The mean index doesn't rise from 656 nm to 486, where it is 5.82 and 3.31, so it has no Abbe number.", "Sunlight (AM1.5G) offers 61.1 mA/cm² above the band gap of 0.67 eV, of which a film 500 nm thick on a mirror, with no reflection at its front, absorbs 52.9. With only the radiative loss of a perfect absorber with that gap, a film's efficiency would be 19.1%.", "Spin–orbit coupling, which is left out, narrows the least direct gap by 0.16 eV, and may move the onsets by as much.", "The onsets share the error of HSE06's gap. In our tests on 27 semiconductors to which it gave under 1 eV, HSE06 missed the measured gap by 0.2 eV on average."]}, "run_times": {"this_property": ["HSE06 single point with band energies (12 atoms, 36 k-points, bands at 5 k-points): 33 s on 16 vCPUs (AMD EPYC).", "r²SCAN+rVV10 single point with independent-particle optics (12 atoms, 100 k-points, 161 bands, k·p interpolation between the k-points): 50 s on 16 vCPUs (AMD EPYC).", "r²SCAN+rVV10 single point with independent-particle optics (12 atoms, 100 k-points, 1 k-point for the optics, 25 empty bands): 20 s on 16 vCPUs (AMD EPYC).", "Together these used 27 vCPU-minutes."]}}